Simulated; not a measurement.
{"formula": "Cs3CaCu2F9", "space_group": "P-3m1", "property": "band gap", "method": {"name": "HSE06, without phonons or spin–orbit coupling", "program": "dft", "known_error": "In our tests on 44 magnetic insulators of 3d metals, HSE06 missed the measured gap, mostly an edge of absorption, by 0.7 eV on average, and was usually too wide."}, "notes": ["HSE06's band edges were sought on its k-mesh, at points where the ground state's bands lie at or near their edges, and where its own levels pointed to a narrower gap. So a place that symmetry doesn't fix is usually taken from those bands, and is only rough.", "Excitations within a partly filled d shell can absorb light far below this gap.", "Coordinates of k are in the reciprocal axes of the conventional cell.", "The remaining notes are on the crystal's structure and ground state.", "Without a U, r²SCAN can turn an insulating oxide or halide with moments into a metal.", "r²SCAN can give a metal moments that are too large, or that the real one lacks, and can choose the wrong order."], "caution": "Some of these results are doubtful; see the notes after them.", "structure": {"cell": {"a": 6.062, "c": 7.436}, "sites": [["Cs", "1a", 0, 0, 0], ["Cs", "2d", "1/3", "2/3", 0.3303], ["Ca", "1b", 0, 0, 0.5], ["Cu", "2d", "1/3", "2/3", 0.8441], ["F", "3e", 0.5, 0, 0], ["F", "6i", 0.1757, 0.8243, 0.6803]], "relaxed_in": "r²SCAN", "starting_structure": "a calculated one from the Alexandria database"}, "values": {"band_gap_eV": 3.42, "gap_type": "direct", "valence_top_at": "near k = (0, 0.4, 0.25)", "conduction_bottom_at": "near k = (0, 0.4, 0.25)", "least_direct_gap_eV": 3.42, "sizes_of_the_largest_moments_within_atomic_spheres_μB": {"Cu": 0.86}}, "ground_state": {"method": "r²SCAN", "program": "dft", "energy_above_hull_meV_per_atom": 63, "band_gap_eV": 0.0, "magnetic_order": "ferromagnetic", "kind_of_order_is_decided_in_this_method": false}, "notes_on_the_results": {"notes": ["Both edges belong to the minority spin.", "The valence bands are as high at a point near k = (0.4, 0, 0), to within 0.01 eV.", "HSE06's state is the lower of two that were found with the d or f orbitals filled differently, by 86 meV per atom.", "The structure was relaxed as a metal's, since r²SCAN leaves it no gap.", "The remaining notes are on the crystal's structure and ground state.", "The magnetic order is undecided, since the lowest states are too close to rank with confidence.", "The Cu ions lie on a symmetry axis and, by a rough count from the net moment, may have their d level partly filled, and no run started from a Jahn–Teller distortion that alternates from ion to ion. So r²SCAN could have missed a gap that needs such a distortion, or an order of the orbitals or charges."]}, "run_times": {"this_property": ["HSE06 single point with band energies (15 atoms, 100 k-points, bands at 7 k-points, spin-polarised): 7.8 min on 16 vCPUs (Intel Xeon).", "PBEsol+U single point, 6 runs (15 atoms, 18 k-points, spin-polarised): 14 to 19 s each on 4 vCPUs (Intel Xeon), summing to 1.8 min.", "PBEsol+U search for the lowest filling of the orbitals (15 atoms, 18 k-points, spin-polarised, light settings): 3.2 min on 4 vCPUs (Intel Xeon).", "HSE06 single point with band energies (15 atoms, 100 k-points, bands at 7 k-points, spin-polarised): 2.2 min on 32 vCPUs (Intel Xeon).", "Together these used 3.6 vCPU-hours."]}}